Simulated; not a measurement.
{"formula": "HfZnGe", "space_group": "I4/mmm", "property": "optical response and colour of a metal", "method": {"name": "r²SCAN", "program": "dft", "known_error": "In our tests on 21 metals, its reflectance near 633 nm missed the measured one by 4 percentage points in the median, but by 19 to 28 in copper, TiN and AuAl₂, and in an earlier test by 38 in VN."}, "notes": ["The spectrum is that of independent particles, without local fields or spin–orbit coupling. The free electrons' damping isn't calculated, but taken as 0.1 eV. The transitions between bands are smeared by 0.1 eV, and their lifetimes, which would smooth peaks and dips, are left out.", "A reflectance is a flat surface's at normal incidence, and the colour is that of its mirror reflection in daylight. They and ε are means over polarisations. The film is free-standing and has that mean ε, and the sunlight is AM1.5G. The sphere is far smaller than the wavelength, and a value for a range is a mean over photon energy. The dip is the lowest clear local minimum from 390 to 750 nm, and its place is only rough.", "The lowest plasmon is taken as the first energy at which ε₁ rises through zero with an ε₂ under 2, or under 5 if that zero is sharp. The strongest peak of energy loss can lie far higher. Over 8 eV ε₁ often grazes zero, so the plasmon can be many eV wide, and another zero could have counted. Its energy hasn't been tested against measurement."], "structure": {"cell": {"a": 3.855, "c": 13.664}, "sites": [["Hf", "4e", 0, 0, 0.1634], ["Zn", "4c", 0, 0.5, 0], ["Ge", "4e", 0, 0, 0.3589]], "relaxed_in": "r²SCAN", "starting_structure": "a guess, made by putting other elements into another crystal's structure, and relaxing or resizing it with learned potentials"}, "values": {"unscreened_plasma_energy_of_free_electrons_eV": 4.56, "least_unscreened_plasma_energy_over_polarisations_eV": 3.2, "polarisation_of_plasmon_and_onset": "across c", "lowest_plasmon_eV": 17.19, "interband_onset_eV": null, "reflectance_percent": {"450 nm": 48, "550 nm": 49, "633 nm": 43, "650 nm": 44}, "permittivity_at_633_nm": {"ε1": 6.4, "ε2": 15}, "dip_in_reflectance": {"wavelength_nm": 610, "reflectance_percent": 42}, "interband_ε2": {"0.5 eV": 27, "0.75 eV": 24, "1 eV": 22, "1.25 eV": 23, "1.5 eV": 22, "2 eV": 14, "3 eV": 18, "5 eV": 14}, "colour_CIELAB": {"L*": 74, "a*": -5, "b*": -2, "C*": 5}, "sunlight_absorbed_by_an_opaque_piece_percent": 47, "daylight_through_a_10_nm_film_percent": 24, "width_of_hyperbolic_range_eV": 0.0, "absorption_of_a_small_sphere_in_water_um2_per_um3": {"400 to 700 nm": 11, "700 to 1350 nm": 6.2}, "mean_interband_ε2_from_800_to_2500_nm": 23}, "ground_state": {"method": "r²SCAN", "program": "dft", "energy_above_hull_meV_per_atom": 0, "magnetic_order": "none"}, "notes_on_the_results": {"notes": ["The free electrons' plasma energy is 4.56 eV (5.1 across c and 3.2 along c). The plasmon is given for light polarised across c, where the crystal conducts best. That polarisation's ε₁ first rises through zero at 1.26 eV, but with an ε₂ of 21 that is too damped to count as a plasmon. The lowest zero that is sharp, or has little loss, is the plasmon at 17.19 eV.", "Up to 8 eV, the mean ε₂ of the transitions between bands has a local peak of 21 at 2.4 eV. For light polarised across c, the ε₂ of the transitions between bands is already over 1 at 0.3 eV, the lowest energy that is looked at, so no onset is given. A clear window, in which it stays under 1 just above the plasmon, is looked for only where the plasmon lies under 5 eV.", "At 633 nm, by axis, ε is 4.7 + 11i across c and 9.8 + 21i along c. Depending on the polarisation, it reflects 39% across c and 50% along c, a contrast of 11 points.", "Between 0.5 and 5 eV, a small sphere of it in water absorbs with its most prominent peak at 1.88 eV, where its cross-section for each volume is 11 μm² per μm³ and ε is 3.0 + 12i for the polarisation that absorbs most. By 5 eV that cross-section has risen further, to 38. The sphere's plasmon needs ε₁ near −3.5 and a small ε₂.", "From 0.49 eV to 1.26 eV, ε₁ is negative for one polarisation and positive for another, and that is the widest of several such stretches. But to count as hyperbolic it has to be larger in size than ε₂ in both, and no such range is 0.05 eV wide. Within that stretch it comes nearest at 0.88 eV, where ε is −17 + 23i across c and 19 + 30i along c."]}, "run_times": {"this_property": ["r²SCAN single point with independent-particle optics (6 atoms, 576 k-points, 41 empty bands, k·p interpolation between the k-points): 6.0 min on 4 vCPUs (AMD EPYC)."]}}